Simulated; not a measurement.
{"formula": "Ca3Au2Sb2", "space_group": "C2/m", "property": "optical response and colour of a metal", "method": {"name": "r²SCAN+rVV10", "program": "dft", "known_error": "In our tests on 21 metals, its reflectance near 633 nm missed the measured one by 4 percentage points in the median, but by 19 to 28 in copper, TiN and AuAl₂, and in an earlier test by 38 in VN."}, "notes": ["The spectrum is that of independent particles, without local fields or spin–orbit coupling. The free electrons' damping isn't calculated, but taken as 0.1 eV. The transitions between bands are smeared by 0.1 eV, and their lifetimes, which would smooth peaks and dips, are left out.", "A reflectance is a flat surface's at normal incidence, and the colour is that of its mirror reflection in daylight. They and ε are means over polarisations. The film is free-standing and has that mean ε, and the sunlight is AM1.5G. The sphere is far smaller than the wavelength, and a value for a range is a mean over photon energy. The dip is the lowest clear local minimum from 390 to 750 nm, and its place is only rough.", "r²SCAN+rVV10 puts the filled d bands of Au too high, so any transitions from them begin too low, in a true metal by some tenths of an eV.", "The lowest plasmon is taken as the first energy at which ε₁ rises through zero with an ε₂ under 2, or under 5 if that zero is sharp. The strongest peak of energy loss can lie far higher. Over 8 eV ε₁ often grazes zero, so the plasmon can be many eV wide, and another zero could have counted. Its energy hasn't been tested against measurement."], "structure": {"cell": {"a": 11.222, "b": 4.519, "c": 7.604, "beta": 108.05}, "sites": [["Ca", "2a", 0, 0, 0], ["Ca", "4i", 0.1606, 0, 0.648], ["Au", "4i", 0.3219, 0, 0.0542], ["Sb", "4i", 0.4443, 0, 0.6727]], "relaxed_in": "r²SCAN+rVV10", "starting_structure": "a calculated one from the Alexandria database"}, "values": {"unscreened_plasma_energy_of_free_electrons_eV": 3.6, "least_unscreened_plasma_energy_over_polarisations_eV": 1.73, "polarisation_of_plasmon_and_onset": "in the direction in which the crystal conducts best", "lowest_plasmon_eV": 11.8, "interband_onset_eV": null, "reflectance_percent": {"450 nm": 50, "550 nm": 42, "633 nm": 37, "650 nm": 37}, "permittivity_at_633_nm": {"ε1": 5.9, "ε2": 10}, "dip_in_reflectance": {"wavelength_nm": 670, "reflectance_percent": 37}, "interband_ε2": {"0.5 eV": 8.3, "0.75 eV": 7.9, "1 eV": 6.8, "1.25 eV": 9.7, "1.5 eV": 12, "2 eV": 10, "3 eV": 9.4, "5 eV": 6.5}, "colour_CIELAB": {"L*": 70, "a*": -2, "b*": -9, "C*": 9}, "sunlight_absorbed_by_an_opaque_piece_percent": 55, "daylight_through_a_10_nm_film_percent": 35, "width_of_hyperbolic_range_eV": 0.48, "absorption_of_a_small_sphere_in_water_um2_per_um3": {"400 to 700 nm": 15, "700 to 1350 nm": 9.1}, "mean_interband_ε2_from_800_to_2500_nm": 8.8}, "ground_state": {"method": "r²SCAN+rVV10", "program": "dft", "energy_above_hull_meV_per_atom": 59, "magnetic_order": "none"}, "notes_on_the_results": {"notes": ["The free electrons' plasma energy is 3.60 eV (4.9 at 22° from c, 3.4 along b and 1.7 at 40° from a). The plasmon is given for light polarised in the direction in which the crystal conducts best. That polarisation's ε₁ first rises through zero at 1.16 eV, but with an ε₂ of 12 that is too damped to count as a plasmon. The lowest zero that is sharp, or has little loss, is the plasmon at 11.80 eV.", "Up to 8 eV, the mean ε₂ of the transitions between bands has local peaks of 13 at 1.6 eV, 16 at 2.6 eV and 10 at 4.1 eV. For light polarised in the direction in which the crystal conducts best, the ε₂ of the transitions between bands is already over 1 at 0.3 eV, the lowest energy that is looked at, so no onset is given. A clear window, in which it stays under 1 just above the plasmon, is looked for only where the plasmon lies under 5 eV.", "At 633 nm, by axis, ε is 0.90 + 14i at 26° from c, 6.6 + 3.6i along b and 10 + 14i at 44° from a. Depending on the polarisation, the reflectance runs from 23 to 46%, a contrast of 23 points.", "Between 0.5 and 5 eV, a small sphere of it in water absorbs with its most prominent peak at 1.16 eV, where its cross-section for each volume is 11 μm² per μm³ and ε is −2.6 + 5.6i for the polarisation that absorbs most. By 5 eV that cross-section has risen further, to 68. The sphere's plasmon needs ε₁ near −3.5 and a small ε₂.", "From 0.49 eV to 0.97 eV the crystal is hyperbolic: ε₁ is negative for one polarisation and positive for another, and in both larger in size than ε₂. The loss matters least at 0.69 eV, where ε is −38 + 14i at 22° from c and 14 + 5.4i at 40° from a. Its lower end is set by the positive ε₁, and just beyond it ε is 6.7 + 7.1i at 40° from a. Its upper end is set by the negative ε₁, and just beyond it ε is −9.0 + 9.0i at 22° from c."]}, "run_times": {"this_property": ["r²SCAN+rVV10 single point with independent-particle optics (7 atoms, 400 k-points, 200-point k-mesh for the optics, 116 bands, k·p interpolation between the k-points): 34 s on 16 vCPUs (AMD EPYC)."]}}